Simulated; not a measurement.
{"formula": "Rb2PdH4", "space_group": "P4_2/mnm", "property": "electronic permittivity and Born charges", "method": {"name": "HSE06 perturbation theory, with the ions held, on the structure from r²SCAN", "program": "dft", "known_error": "In our tests of HSE06 on 19 crystals without moments, the electronic permittivity was typically 2% from the measured one, and at worst 35% too low."}, "notes": ["The indices and the reflectance, at normal incidence, hold well below the gap and above the vibrations, and the polarisability is by Clausius and Mossotti's relation. A single permittivity is a mean over directions, and the single index and the reflectance follow from the mean electronic permittivity. The principal indices are listed lowest first, and the birefringence is their spread.", "Tensors have x along a and y in the plane of a and b, and a Born tensor is that of the atom at its site's listed position, with a row for each direction of the field. An element's sites are numbered in the structure's order.", "The structure's stability wasn't tested in HSE06.", "The remaining notes are on the crystal's structure and ground state.", "The gap in r²SCAN is typically 20 to 30% too narrow, by our tests."], "structure": {"cell": {"a": 5.867, "c": 8.57}, "sites": [["Rb", "4d", 0, 0.5, 0.25], ["Pd", "2a", 0, 0, 0], ["H", "4e", 0, 0, 0.1921], ["H", "4f", 0.1987, 0.1987, 0]], "relaxed_in": "r²SCAN", "starting_structure": "a measured one, of the deuterated compound, from the Crystallography Open Database"}, "values": {"electronic_permittivity": 2.63, "refractive_index": 1.62, "principal_refractive_indices": [1.615, 1.615, 1.64], "birefringence": 0.025, "reflectance_below_the_gap": 0.056, "electronic_polarisability_Å3_per_formula_unit": 12.4, "electronic_permittivity_tensor": [[2.61, 0, 0], [0, 2.61, 0], [0, 0, 2.69]], "born_charges_e": [{"site": "Rb", "mean": 1.09, "tensor": [[1.11, 0.02, 0], [-0.02, 1.11, 0], [0, 0, 1.06]]}, {"site": "Pd", "mean": -0.46, "tensor": [[-0.62, 0.5, 0], [0.5, -0.62, 0], [0, 0, -0.14]]}, {"site": "H1", "mean": -0.43, "tensor": [[-0.16, 0.14, 0], [0.14, -0.16, 0], [0, 0, -0.97]]}, {"site": "H2", "mean": -0.43, "tensor": [[-0.64, -0.33, 0], [-0.33, -0.64, 0], [0, 0, -0.02]]}]}, "ground_state": {"method": "r²SCAN", "program": "dft", "energy_above_hull_meV_per_atom": 0, "magnetic_order": "none"}, "run_times": {"this_property": ["HSE06 single point (14 atoms, 8 k-points): 5 s on 16 vCPUs (AMD EPYC).", "HSE06 DFPT permittivity and Born charges with their ground state (14 atoms, 8 k-points, further k-points of its own for the field's response): 27 s on 16 vCPUs (AMD EPYC).", "Together these used 8.5 vCPU-minutes."]}}